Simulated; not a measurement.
{"formula": "Ba2Fe2Si2C", "space_group": "C2/m", "property": "relaxed structure and formation energy", "method": {"name": "r²SCAN", "program": "dft", "known_error": "On magnetic metals in our tests, it missed measured formation enthalpies by 0.08 eV per atom and volumes by 2% on average. Its competing phases and elements may have used any of our builds. Put on one zero, their energies agreed within 0.13 meV per atom in nine of ten, but about one magnetic run in fifty ended in another state."}, "notes": ["A learned potential took the relaxation's first steps, and DFT finished it. No distortion of lower symmetry was looked for, except any that an order of spins or orbitals brings, so the crystal may be unstable against one.", "The hull is built from a list of measured and predicted phases of these elements, in the same method. Most of those were relaxed by a learned potential and then loosely by DFT, which in a few left the potential's cell as it was.", "In our tests the cohesive energies of 22 transition metals missed by 0.4 eV per atom on average, and a compound carries its elements' errors in proportion.", "The states at the Fermi level are averaged over about 0.1 eV.", "Our list of phases has no other structure of this formula, so none was compared.", "r²SCAN puts the magnetic metals Cr, Fe and Co too low in energy beside many of their compounds, so one that has been made can seem unstable, most of all where that element is among its competing phases. In our tests, the formation energies of CoSb, Co₂P, Zr₂Co, HfCo₂, FeGe, FeSi and Cr₃Si lay about 0.1 to 0.2 eV per atom above measured ones, but those of Pt's alloys with Cr or Fe (CrPt₃, FePt, FePt₃ and Fe₃Pt) lay about as far below.", "r²SCAN can give a metal moments that are too large, or that the real one lacks, and can choose the wrong order."], "values": {"formation_energy_eV_per_atom": -0.172, "energy_above_hull_meV_per_atom": 158, "cohesive_energy_eV_per_atom": 4.51, "band_gap_eV": 0.0, "states_at_fermi_level_per_eV_per_atom": 0.51, "unenhanced_sommerfeld_coefficient_mJ_per_K2_per_mol_of_atoms": 1.21, "density_g_per_cm3": 4.98, "volume_Å3_per_atom": 21.65, "magnetic_order": "antiferromagnetic", "kind_of_order_is_decided_in_this_method": true, "net_moment_μB_per_formula_unit": 0.0, "dimensions_of_bonding": 3, "is_polar": false, "nearest_neighbours_Å": {"Fe–C": 1.79, "Fe–Si": 2.32, "Ba–C": 2.96}, "neighbours": {"Ba": "2 C at 2.96 Å, 6 Si at 3.22 to 3.75 Å and 5 Fe (2 at 3.34, 2 at 3.58 and 1 at 3.64 Å)", "Fe": "1 C at 1.79 Å, 3 Si (1 at 2.32 and 2 at 2.33 Å), 3 Fe (2 at 3.19 and 1 at 3.58 Å) and 5 Ba (2 at 3.34, 2 at 3.58 and 1 at 3.64 Å)", "Si": "3 Fe (1 at 2.32 and 2 at 2.33 Å), 6 Ba at 3.22 to 3.75 Å and 2 Si at 3.38 Å", "C": "2 Fe at 1.79 Å (180° apart) and 4 Ba at 2.96 Å [CFe₂Ba₄ octahedron, uneven bonds, angles 85 to 95°]"}, "shortest_distances_of_other_pairs_Å": {"Ba–Ba": 3.78}, "lowest_mixture_of_other_formulas": [{"formula": "BaSi", "space_group": "Cmcm", "share_of_atoms": 0.403, "formation_energy_eV_per_atom": -0.531, "structure_is_from": "the Materials Project"}, {"formula": "Fe13Si2", "space_group": "C2/m", "share_of_atoms": 0.33, "formation_energy_eV_per_atom": -0.133, "structure_is_by_analogy": true}, {"formula": "BaC6", "space_group": "P6_3/mmc", "share_of_atoms": 0.167, "formation_energy_eV_per_atom": -0.142, "structure_is_from": "the Materials Project"}, {"formula": "Ba3Si2", "space_group": "P4_32_12", "share_of_atoms": 0.101, "formation_energy_eV_per_atom": -0.484, "structure_is_by_analogy": true}], "energy_above_that_mixture_meV_per_atom": 158}, "structure": {"cell": {"a": 11.505, "b": 4.146, "c": 7.723, "beta": 124.62}, "sites": [["Ba", "4i", 0.4435, 0, 0.6866], ["Fe", "4i", 0.1763, 0, 0.0657], ["Si", "4i", 0.2156, 0, 0.8029], ["C", "2a", 0, 0, 0]], "relaxed_in": "r²SCAN", "before_relaxation": {"source": "a calculated one from the Alexandria database", "space_group": "C2/m", "cell": {"a": 11.28, "b": 4.1, "c": 7.8, "beta": 124.74}, "sites": [["Ba", "4i", 0.4416, 0, 0.6844], ["Fe", "4i", 0.1786, 0, 0.063], ["Si", "4i", 0.2171, 0, 0.8054], ["C", "2a", 0, 0, 0]]}}, "notes_on_the_results": {"notes": ["The strongest bonds, judged by their lengths, form a three-dimensional network, which would be layers without the Ba–Si bonds of 3.75 Å or more.", "The formation energy is relative to bcc Ba, ferromagnetic bcc Fe, diamond Si and graphite."]}, "run_times": {"relaxation_and_ground_state": ["The learned potential PET-OMat, first guess at the structure, which DFT may not use (7 atoms): 11 s on 4 vCPUs (Intel Xeon).", "r²SCAN single point, 4 runs (7 atoms): from 9 s (72 k-points, spin-polarised) to 12 s (360 k-points, light settings) on 4 vCPUs (AMD EPYC), summing to 43 s.", "r²SCAN single point, 34 runs: from 6 s (7 atoms, 300 k-points, spin-polarised, light settings) to 39 s (14 atoms, 150 k-points, spin-polarised, light settings) on 16 vCPUs, summing to 8.0 min.", "r²SCAN relaxation, 7 runs (spin-polarised): from 10 s (7 atoms, 288 k-points, 5 steps) to 26 s (7 atoms, 240 k-points, 6 steps) on 16 vCPUs, summing to 2.3 min.", "r²SCAN single point with band energies (7 atoms, 672 k-points, bands at 418 k-points, spin-polarised): 36 s on 16 vCPUs (AMD EPYC).", "Together these used 3.0 vCPU-hours."]}}